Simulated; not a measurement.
{"what": "One Ar atom of 50 eV hits a free monolayer of h-BN, along the normal, as an ion from a plasma would", "aimed_at": "a point 0.1 Å from the middle of the widest gap between the top atoms", "series": "Other records change one of the energy, the projectile, the angle, the aim and the surface.", "method": "Born–Oppenheimer dynamics on r²SCAN forces from plane-wave PAW DFT in VASP, at a cutoff of 400 eV, with the PAW files B_GW, N_GW_new and Ar_GW, the Γ point, Gaussian smearing of 0.08 eV and no dipole correction. Our script moved the atoms by velocity Verlet, with a varying time step. The slab was relaxed in r²SCAN, to forces of 0.01 eV/Å, and starts at rest, with no thermal or zero-point motion. The Ar arrives as a neutral atom with 50 eV far from the surface, and stands for an ion that has been neutralised on its way in. Atoms over 8.1 Å to the side of the first contact have a weak friction, which takes up what would have spread sideways, unless the projectile has touched them or they're off their sites. Spin-polarised states are tried as atoms come loose. They're also tried every 70 steps while a bond is broken. Up to 32 more trials come every four steps while a recoil of B, C, N, O, S, Se, Mo or W that has been torn from its bonds has no moment, or has come back with a high spin (when a lower one is tried), and up to 20 of them every ten steps while a bond is broken and there's no spin. A torn recoil counts as loose. If a trial's state is lower, and the atom or group that gains the moment is loose, that gets the difference back as motion, having been pulled back by too high a state. Otherwise the difference is lost. Whatever comes clear of the slab is taken out of the cell, and its energy is corrected for the rest of its way by calculating it and the slab apart. The run ends 60 fs after the last atom had 1 eV or was on its way out, or at a limit of time or steps. It goes on for up to 510 fs after the hardest collision while a halogen, or a projectile heavier than He, is driven in and most of the energy is potential, since it may then rebound. If a bond has changed, or the slab has gained or lost an atom, it's then relaxed with its back held, which is a sudden quench. Any fall to another spin state that VASP made by itself, between trials, counts in the total's error.", "surface": "The sheet has the bulk crystal's lattice, and hangs free. The cell is B₇₅N₇₅, over 406 Å², and 0.0 Å thick.", "known_errors": "This is one trajectory, and no yield or mean. The first collision changes smoothly with the aim and the energy, but what leaves and what damage stays can change wholly with a shift of a few tenths of an Å, as a real surface's vibrations would bring. The surface is undamaged, where one under a plasma is soon disordered. The electrons stay in their ground state, so an ion's neutralisation energy and any heating of the electrons are left out. Along the part of its path that lies no more than 1 Å outside the slab, Lindhard and Scharff's formula puts the projectile's loss to them at 1.6 eV (3% of its energy), which is only a rough guide for so slow an atom, and ignores the slab's gap, which should lessen it. The usual cells' sizes and frictions were tested with the learned potential NEP89 and a ZBL repulsion, on 780 impacts of Ar at 25 to 75 eV on 13 surfaces, against cells of about 800 to 1,500 atoms, which for the amorphous ones were wider but no deeper. The projectile's fate was the same in 97%, and the energy that it kept differed by a mean 0.4% of the impact's. Where either cell lost an atom off its top, both lost as many in about 70%. The counts of broken bonds differed by 28% of their mean. The sheet has no substrate, which would stiffen it, and could catch or send back what passes through. This sort of impact hasn't been checked against measurements.", "depths": "Depths count down from the host's top, which is the highest atom of its own elements in the slab at rest, outside any loose molecule, and are negative above that. Bonds are judged by distance.", "first_atoms_near_the_line_of_flight_in_r²SCAN": [{"atom": "N", "depth_Å": 0.0, "off_the_line_by_Å": 1.34, "bonded_to": "3 B", "its_shortest_bond_Å": 1.44, "Bader_charge_e": -2.22}, {"atom": "B", "depth_Å": 0.0, "off_the_line_by_Å": 1.38, "bonded_to": "3 N", "its_shortest_bond_Å": 1.44, "Bader_charge_e": 2.22}, {"atom": "B", "depth_Å": 0.0, "off_the_line_by_Å": 1.41, "bonded_to": "3 N", "its_shortest_bond_Å": 1.44, "Bader_charge_e": 2.21}, {"atom": "N", "depth_Å": 0.0, "off_the_line_by_Å": 1.48, "bonded_to": "3 B", "its_shortest_bond_Å": 1.44, "Bader_charge_e": -2.21}], "the_hardest_collision": {"about": "The step with the greatest force on the projectile, before anything had left. Its potential energy counts from the slab at rest and the projectile far away, and is a single point in each method on r²SCAN's structures.", "fs": 16.2, "depth_Å": -0.97, "nearest_atom": "B", "distance_Å": 1.75, "r²SCAN_force_eV_per_Å": 30.0, "the_projectile's_kinetic_energy_eV": 27.88, "potential_energy_eV": {"r²SCAN": 19.16, "r²SCAN+rVV10": 19.01, "PBEsol": 17.77, "RPBE": 19.26}, "the_methods'_spread": "1.49 eV, which is 3% of the impact's energy"}, "starting_structure": {"about": "36 atoms at and beneath the first contact, relaxed in r²SCAN. All places are in Cartesian Å, with x and y from the aim, and z from the host's top. The line of flight crosses x = y = 0 at z = 0.00.", "cell": [[18.754, -10.828, 0.0], [0.0, 21.655, 0.0], [0.0, 0.0, 14.0]], "r²SCAN_gap_on_these_k-points_eV": 5.44, "atoms": ["N 1.16 0.69 0.00", "B 1.16 -0.76 0.00", "B -0.10 1.41 0.00", "N -0.09 -1.48 0.00", "N -1.35 0.69 0.00", "B -1.34 -0.76 0.00", "B 2.41 1.41 0.00", "N 2.41 -1.48 0.00", "N -0.09 2.85 0.00", "B -0.09 -2.92 0.00", "B -2.60 1.41 0.00", "N -2.60 -1.48 0.00", "N 3.66 0.69 0.00", "N 2.41 2.85 0.00", "B 3.66 -0.76 0.00", "B 1.16 3.58 0.00", "B 2.41 -2.92 0.00", "B -1.34 3.58 0.00", "N 1.16 -3.64 0.00", "N -2.60 2.85 0.00", "N -1.35 -3.64 0.00", "N -3.85 0.69 0.00", "B -2.60 -2.92 0.00", "B -3.85 -0.76 0.00", "B 4.91 1.41 0.00", "B 3.66 3.58 0.00", "N 4.91 -1.48 0.00", "N 1.16 5.02 0.00", "N 3.66 -3.64 0.00", "N -1.34 5.02 0.00", "B 1.16 -5.09 0.00", "B -3.85 3.58 0.00", "B -1.34 -5.09 0.00", "B -5.10 1.41 0.00", "N -3.85 -3.64 0.00", "N -5.10 -1.48 0.00"]}, "run_times": ["r²SCAN relaxation in VASP (150 atoms): 1,069 s on 32 vCPUs (AMD EPYC).", "single points of a free atom or molecule in VASP, in several spin states (r²SCAN) (1 atoms): 32 s on 16 vCPUs (AMD EPYC).", "a leg of a r²SCAN trajectory in VASP, 8 runs (151 atoms): 5,835 to 7,685 s each on 32 vCPUs (AMD EPYC, Intel Xeon).", "single points in VASP (r²SCAN, r²SCAN+rVV10, PBEsol, RPBE), 2 runs (150 to 151 atoms): 339 to 364 s each on 32 vCPUs (Intel Xeon).", "single points of a free atom or molecule in VASP, in several spin states (r²SCAN, r²SCAN+rVV10, PBEsol, RPBE) (1 atoms): 54 s on 16 vCPUs (AMD EPYC).", "r²SCAN single point in VASP, with Bader's charges by critic2 (150 atoms): 297 s on 32 vCPUs (Intel Xeon)."]}